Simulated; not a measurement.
{"series": "AlN with n Be on cation sites and n Ti on cation sites, in a cell of 48 formula units, stress-free", "what_changes": "the number n", "about": "These values are gathered from the members' own records, and the series may have further members that aren't given here. A pair of members is compared in the methods that have both. The methods disagree on it if two put it in opposite orders, each by more than any stated margin, and it's otherwise too close to tell if one is within that margin. Signs are counted likewise. A percentage is null where the mean size is within the margin. Agreement between methods doesn't show that they're right.", "quantities": [{"quantity": "the rock salt phase's energy over the wurtzite phase's, in meV per formula unit", "methods_and_checks": ["DFT, from structures that the learned potential PET-MAD proposed. Each semilocal functional has its own relaxations, and any other method is a single point on those of r²SCAN+rVV10. Rock salt's cations are always quasi-random. The nearest checks against measurements follow, for r²SCAN+rVV10. The dopant's share past which rock salt is lower than wurtzite, against where it first appears in films: 33% off on 4 values (mark 25%). This missed our marks. It's 49% against 35 to 40% in AlScN, 37% against 58% in ZnMgO, and 19% against 30% in AlCrN."], "members": [{"member": "n = 0 (Al48N48)", "r²SCAN+rVV10": 300.9, "r²SCAN": 342.2, "PBEsol": 208.7, "LDA": 194.0, "HSE06": 290.4, "RPA@r²SCAN": 313.4}, {"member": "n = 2 (Al44Be2Ti2N48)", "r²SCAN+rVV10": 287.9, "r²SCAN": 328.5, "PBEsol": 197.8, "LDA": 182.3, "HSE06": 279.7}, {"member": "n = 4 (Al40Be4Ti4N48)", "r²SCAN+rVV10": 250.9, "r²SCAN": 291.0, "PBEsol": 164.3, "LDA": 147.4, "HSE06": 244.8}, {"member": "n = 6 (Al36Be6Ti6N48)", "r²SCAN+rVV10": 227.6, "r²SCAN": 266.5, "PBEsol": 144.4, "LDA": 127.1, "HSE06": 223.9}, {"member": "n = 8 (Al32Be8Ti8N48)", "r²SCAN+rVV10": 222.8, "r²SCAN": 261.0, "PBEsol": 141.3, "LDA": 123.4, "HSE06": 221.2}, {"member": "n = 12 (Al24Be12Ti12N48)", "r²SCAN+rVV10": 199.9, "r²SCAN": 234.2, "PBEsol": 127.7, "LDA": 110.3, "HSE06": 202.0}], "agreement": {"margin": 2.0, "all methods": {"on_each_member's_sign": {"agree": 6, "disagree": 0}, "on_each_pair's_order": {"agree": 15, "disagree": 0}}, "r²SCAN against r²SCAN+rVV10": {"on_each_member's_sign": {"agree": 6, "disagree": 0}, "on_each_pair's_order": {"agree": 15, "disagree": 0}, "mean_difference": 38.9, "mean_absolute_difference_as_percent_of_the_mean_size": 15.7, "mean_absolute_difference_in_changes_between_members_as_percent_of_their_mean_size": 6.0}, "PBEsol against r²SCAN+rVV10": {"on_each_member's_sign": {"agree": 6, "disagree": 0}, "on_each_pair's_order": {"agree": 15, "disagree": 0}, "mean_difference": -84.3, "mean_absolute_difference_as_percent_of_the_mean_size": 33.9, "mean_absolute_difference_in_changes_between_members_as_percent_of_their_mean_size": 17.9}, "LDA against r²SCAN+rVV10": {"on_each_member's_sign": {"agree": 6, "disagree": 0}, "on_each_pair's_order": {"agree": 15, "disagree": 0}, "mean_difference": -101.0, "mean_absolute_difference_as_percent_of_the_mean_size": 40.6, "mean_absolute_difference_in_changes_between_members_as_percent_of_their_mean_size": 14.9}, "HSE06 against r²SCAN+rVV10": {"on_each_member's_sign": {"agree": 6, "disagree": 0}, "on_each_pair's_order": {"agree": 15, "disagree": 0}, "mean_difference": -4.67, "mean_absolute_difference_as_percent_of_the_mean_size": 2.2, "mean_absolute_difference_in_changes_between_members_as_percent_of_their_mean_size": 11.8}}}, {"quantity": "the wurtzite phase's gap, in eV", "methods_and_checks": ["DFT, from structures that the learned potential PET-MAD proposed. Each semilocal functional has its own relaxations, and any other method is a single point on those of r²SCAN+rVV10. The gap counts a defect's level. The nearest checks against measurements follow. The HSE06 gap, against AlScN, AlBN, AlYN and ZnMgO films: 12% off on 13 values (mark 10%); the changes are 39% off; 7 of 8 go the right way. This missed our marks."], "members": [{"member": "n = 0 (Al48N48)", "r²SCAN+rVV10": 4.89, "r²SCAN": 4.9, "PBEsol": 4.11, "LDA": 4.42, "HSE06": 5.63, "G₀W₀@r²SCAN": 6.42}, {"member": "n = 2 (Al44Be2Ti2N48)", "r²SCAN+rVV10": 3.34, "r²SCAN": 3.34, "PBEsol": 2.94, "LDA": 2.94, "HSE06": 4.41}, {"member": "n = 4 (Al40Be4Ti4N48)", "r²SCAN+rVV10": 2.39, "r²SCAN": 2.4, "PBEsol": 2.08, "LDA": 2.07, "HSE06": 3.29}, {"member": "n = 6 (Al36Be6Ti6N48)", "r²SCAN+rVV10": 2.03, "r²SCAN": 2.04, "PBEsol": 1.74, "LDA": 1.71, "HSE06": 2.91}, {"member": "n = 8 (Al32Be8Ti8N48)", "r²SCAN+rVV10": 2.15, "r²SCAN": 2.16, "PBEsol": 1.84, "LDA": 1.81, "HSE06": 3.04}, {"member": "n = 12 (Al24Be12Ti12N48)", "r²SCAN+rVV10": 2.02, "r²SCAN": 2.06, "PBEsol": 1.65, "LDA": 1.57, "HSE06": 2.92}], "agreement": {"margin": 0.03, "all methods": {"on_each_member's_sign": {"agree": 6, "disagree": 0}, "on_each_pair's_order": {"agree": 14, "disagree": 0, "too_close_to_tell": 1}}, "r²SCAN against r²SCAN+rVV10": {"on_each_member's_sign": {"agree": 6, "disagree": 0}, "on_each_pair's_order": {"agree": 14, "disagree": 0, "too_close_to_tell": 1}, "mean_difference": 0.0133, "mean_absolute_difference_as_percent_of_the_mean_size": 0.5, "mean_absolute_difference_in_changes_between_members_as_percent_of_their_mean_size": 1.1}, "PBEsol against r²SCAN+rVV10": {"on_each_member's_sign": {"agree": 6, "disagree": 0}, "on_each_pair's_order": {"agree": 14, "disagree": 0, "too_close_to_tell": 1}, "mean_difference": -0.41, "mean_absolute_difference_as_percent_of_the_mean_size": 14.6, "mean_absolute_difference_in_changes_between_members_as_percent_of_their_mean_size": 15.0}, "LDA against r²SCAN+rVV10": {"on_each_member's_sign": {"agree": 6, "disagree": 0}, "on_each_pair's_order": {"agree": 14, "disagree": 0, "too_close_to_tell": 1}, "mean_difference": -0.383, "mean_absolute_difference_as_percent_of_the_mean_size": 13.7, "mean_absolute_difference_in_changes_between_members_as_percent_of_their_mean_size": 6.5}, "HSE06 against r²SCAN+rVV10": {"on_each_member's_sign": {"agree": 6, "disagree": 0}, "on_each_pair's_order": {"agree": 14, "disagree": 0, "too_close_to_tell": 1}, "mean_difference": 0.897, "mean_absolute_difference_as_percent_of_the_mean_size": 32.0, "mean_absolute_difference_in_changes_between_members_as_percent_of_their_mean_size": 9.3}}}, {"quantity": "the barrier to uniform reversal by the layered hexagonal structure, in meV per formula unit", "methods_and_checks": ["DFT, from structures that the learned potential PET-MAD proposed. Each semilocal functional has its own relaxations, and any other method is a single point on those of r²SCAN+rVV10. A barrier is its top over the starting state, so it leaves out the larger climb from any lower structure on the way. Barriers have no measured values. The nearest checks against measurements follow, for r²SCAN+rVV10. The steepest slope of a uniform reversal's energy against its polarisation, in stress-free cells, against alloy films' coercive fields: 4.0 times as large on 9 values (mark 50%). This missed our marks. In clamped AlScN it's 6 times. Films switch by nuclei and moving walls. That slope's relative changes, against those of coercive fields: the changes are 39% off; 12 of 14 go the right way. This met our marks."], "members": [{"member": "n = 0 (Al48N48)", "r²SCAN+rVV10": 226.2, "r²SCAN": 234.8, "PBEsol": 194.5, "LDA": 194.1, "HSE06": 223.6, "RPA@r²SCAN": 243.0}, {"member": "n = 2 (Al44Be2Ti2N48)", "r²SCAN+rVV10": 196.0, "r²SCAN": 205.0, "PBEsol": 164.2, "LDA": 161.7, "HSE06": 194.2}, {"member": "n = 4 (Al40Be4Ti4N48)", "r²SCAN+rVV10": 159.7, "r²SCAN": 169.1, "PBEsol": 128.4, "LDA": 123.9, "HSE06": 158.3}, {"member": "n = 6 (Al36Be6Ti6N48)", "r²SCAN+rVV10": 146.9, "r²SCAN": 155.9, "PBEsol": 114.5, "LDA": 109.9, "HSE06": 146.2}, {"member": "n = 8 (Al32Be8Ti8N48)", "r²SCAN+rVV10": 136.6, "r²SCAN": 145.4, "PBEsol": 104.2, "LDA": 98.7, "HSE06": 136.8}, {"member": "n = 12 (Al24Be12Ti12N48)", "r²SCAN+rVV10": 106.2, "r²SCAN": 114.6, "PBEsol": 74.8, "LDA": 69.9, "HSE06": 107.7}], "agreement": {"margin": 2.0, "all methods": {"on_each_member's_sign": {"agree": 6, "disagree": 0}, "on_each_pair's_order": {"agree": 15, "disagree": 0}}, "r²SCAN against r²SCAN+rVV10": {"on_each_member's_sign": {"agree": 6, "disagree": 0}, "on_each_pair's_order": {"agree": 15, "disagree": 0}, "mean_difference": 8.87, "mean_absolute_difference_as_percent_of_the_mean_size": 5.5, "mean_absolute_difference_in_changes_between_members_as_percent_of_their_mean_size": 0.8}, "PBEsol against r²SCAN+rVV10": {"on_each_member's_sign": {"agree": 6, "disagree": 0}, "on_each_pair's_order": {"agree": 15, "disagree": 0}, "mean_difference": -31.8, "mean_absolute_difference_as_percent_of_the_mean_size": 19.7, "mean_absolute_difference_in_changes_between_members_as_percent_of_their_mean_size": 1.1}, "LDA against r²SCAN+rVV10": {"on_each_member's_sign": {"agree": 6, "disagree": 0}, "on_each_pair's_order": {"agree": 15, "disagree": 0}, "mean_difference": -35.6, "mean_absolute_difference_as_percent_of_the_mean_size": 22.0, "mean_absolute_difference_in_changes_between_members_as_percent_of_their_mean_size": 4.8}, "HSE06 against r²SCAN+rVV10": {"on_each_member's_sign": {"agree": 6, "disagree": 0}, "on_each_pair's_order": {"agree": 15, "disagree": 0}, "mean_difference": -0.8, "mean_absolute_difference_as_percent_of_the_mean_size": 0.8, "mean_absolute_difference_in_changes_between_members_as_percent_of_their_mean_size": 3.4}}}, {"quantity": "the barrier on the lowest free path found, in meV per formula unit", "methods_and_checks": ["DFT, from structures that the learned potential PET-MAD proposed. Each semilocal functional has its own relaxations, and any other method is a single point on those of r²SCAN+rVV10. A barrier is its top over the starting state, so it leaves out the larger climb from any lower structure on the way. On a free path the rows of atoms needn't reverse in step, so its barrier depends on the cell's size. The main method is r²SCAN+rVV10. The other methods have only the saddle that is highest in the main one. Barriers have no measured values. The nearest checks against measurements follow, for r²SCAN+rVV10. The steepest slope of a uniform reversal's energy against its polarisation, in stress-free cells, against alloy films' coercive fields: 4.0 times as large on 9 values (mark 50%). This missed our marks. In clamped AlScN it's 6 times. Films switch by nuclei and moving walls. That slope's relative changes, against those of coercive fields: the changes are 39% off; 12 of 14 go the right way. This met our marks."], "members": [{"member": "n = 0 (Al48N48)", "r²SCAN+rVV10": 95.0, "r²SCAN": 91.4, "PBEsol": 92.5, "LDA": 96.0, "HSE06": 92.0}, {"member": "n = 2 (Al44Be2Ti2N48)", "r²SCAN+rVV10": 83.6, "r²SCAN": 80.3, "PBEsol": 81.6, "LDA": 84.5, "HSE06": 80.8}, {"member": "n = 4 (Al40Be4Ti4N48)", "r²SCAN+rVV10": 75.2, "r²SCAN": 71.7, "PBEsol": 74.1, "LDA": 77.0, "HSE06": 71.8}, {"member": "n = 6 (Al36Be6Ti6N48)", "r²SCAN+rVV10": 67.4, "r²SCAN": 64.0, "PBEsol": 66.3, "LDA": 69.0, "HSE06": 64.3}, {"member": "n = 8 (Al32Be8Ti8N48)", "r²SCAN+rVV10": 61.6, "r²SCAN": 58.0, "PBEsol": 60.3, "LDA": 63.2, "HSE06": 57.6}, {"member": "n = 12 (Al24Be12Ti12N48)", "r²SCAN+rVV10": 53.4, "r²SCAN": 49.1, "PBEsol": 52.0, "LDA": 55.3, "HSE06": 48.8}], "agreement": {"margin": 2.0, "all methods": {"on_each_member's_sign": {"agree": 6, "disagree": 0}, "on_each_pair's_order": {"agree": 15, "disagree": 0}}, "r²SCAN against r²SCAN+rVV10": {"on_each_member's_sign": {"agree": 6, "disagree": 0}, "on_each_pair's_order": {"agree": 15, "disagree": 0}, "mean_difference": -3.62, "mean_absolute_difference_as_percent_of_the_mean_size": 5.0, "mean_absolute_difference_in_changes_between_members_as_percent_of_their_mean_size": 2.0}, "PBEsol against r²SCAN+rVV10": {"on_each_member's_sign": {"agree": 6, "disagree": 0}, "on_each_pair's_order": {"agree": 15, "disagree": 0}, "mean_difference": -1.57, "mean_absolute_difference_as_percent_of_the_mean_size": 2.2, "mean_absolute_difference_in_changes_between_members_as_percent_of_their_mean_size": 3.5}, "LDA against r²SCAN+rVV10": {"on_each_member's_sign": {"agree": 6, "disagree": 0}, "on_each_pair's_order": {"agree": 15, "disagree": 0}, "mean_difference": 1.47, "mean_absolute_difference_as_percent_of_the_mean_size": 2.0, "mean_absolute_difference_in_changes_between_members_as_percent_of_their_mean_size": 2.6}, "HSE06 against r²SCAN+rVV10": {"on_each_member's_sign": {"agree": 6, "disagree": 0}, "on_each_pair's_order": {"agree": 15, "disagree": 0}, "mean_difference": -3.48, "mean_absolute_difference_as_percent_of_the_mean_size": 4.8, "mean_absolute_difference_in_changes_between_members_as_percent_of_their_mean_size": 4.4}}}, {"quantity": "the polarisation that reverses by the layered hexagonal structure, in μC/cm²", "methods_and_checks": ["DFT, from structures that the learned potential PET-MAD proposed. Each semilocal functional has its own relaxations, and any other method is a single point on those of r²SCAN+rVV10. The nearest checks against measurements follow, for r²SCAN+rVV10. The polarisation, against the remanent one of AlScN, AlBN, AlYN, AlGdN, GaScN and ZnMgO films: 7% off on 15 values (mark 10%); the changes are 37% off; 6 of 6 go the right way. This met our marks."], "members": [{"member": "n = 0 (Al48N48)", "r²SCAN+rVV10": 135.0, "r²SCAN": 134.7, "PBEsol": 133.8, "LDA": 136.0}, {"member": "n = 2 (Al44Be2Ti2N48)", "r²SCAN+rVV10": 134.1, "r²SCAN": 134.0, "PBEsol": 133.0, "LDA": 135.1}, {"member": "n = 4 (Al40Be4Ti4N48)", "r²SCAN+rVV10": 131.6, "r²SCAN": 131.6, "PBEsol": 130.3, "LDA": 132.0}, {"member": "n = 6 (Al36Be6Ti6N48)", "r²SCAN+rVV10": 129.9, "r²SCAN": 129.9, "PBEsol": 128.3, "LDA": 129.6}, {"member": "n = 8 (Al32Be8Ti8N48)", "r²SCAN+rVV10": 129.0, "r²SCAN": 129.2, "PBEsol": 127.3, "LDA": 128.4}, {"member": "n = 12 (Al24Be12Ti12N48)", "r²SCAN+rVV10": 120.5, "r²SCAN": 121.4, "PBEsol": 116.6, "LDA": 115.5}], "agreement": {"margin": 0.3, "all methods": {"on_each_member's_sign": {"agree": 6, "disagree": 0}, "on_each_pair's_order": {"agree": 15, "disagree": 0}}, "r²SCAN against r²SCAN+rVV10": {"on_each_member's_sign": {"agree": 6, "disagree": 0}, "on_each_pair's_order": {"agree": 15, "disagree": 0}, "mean_difference": 0.117, "mean_absolute_difference_as_percent_of_the_mean_size": 0.2, "mean_absolute_difference_in_changes_between_members_as_percent_of_their_mean_size": 7.7}, "PBEsol against r²SCAN+rVV10": {"on_each_member's_sign": {"agree": 6, "disagree": 0}, "on_each_pair's_order": {"agree": 15, "disagree": 0}, "mean_difference": -1.8, "mean_absolute_difference_as_percent_of_the_mean_size": 1.4, "mean_absolute_difference_in_changes_between_members_as_percent_of_their_mean_size": 17.7}, "LDA against r²SCAN+rVV10": {"on_each_member's_sign": {"agree": 6, "disagree": 0}, "on_each_pair's_order": {"agree": 15, "disagree": 0}, "mean_difference": -0.583, "mean_absolute_difference_as_percent_of_the_mean_size": 1.1, "mean_absolute_difference_in_changes_between_members_as_percent_of_their_mean_size": 39.7}}}]}